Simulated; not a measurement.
{"formula": "ZnIn2TeS3", "space_group": "P2/m", "property": "orbital make-up of the electronic states", "method": {"name": "r²SCAN+rVV10, with Löwdin's projections of the states", "program": "our DFT code", "known_error": "In our tests on 61 crystals, our DFT code and VASP agreed within 0.05 eV on a centre and 1 point on a share nine times in ten, but another choice of orbitals often changes a share by 10 to 60% of itself, and typically moves a centre by 0.1 eV, or by 0.3 for an early metal's d and 0.7 for a metal's p."}, "notes": ["Our DFT code projects the states on free atoms' orbitals, made orthogonal by Löwdin's method, and our own script averages over energy, so counts and shares are approximate.", "A shell's centre is the mean energy of the middle 80% of its filled states, over all its element's atoms, and its marks are the means around their 10% and 90% points. Its count includes its share of the bonds, so a formally empty shell has one too.", "In our tests against measurement (in arXiv:1505.05245 and arXiv:2007.11150), r²SCAN put the d states of Zn and Cd 1.6 to 3.2 eV too high.", "Energies are from the valence-band top, and states are counted down to −17 eV. A shell may have gaps between its marks, so its centre is a mean and needn't be a level. Weight in a distant band can pull a mark far out, and the centre too.", "The shares of the highest filled and the lowest empty state are means over any states that are degenerate with them. Those within 0.3 eV can differ, since a flatter band nearby can outweigh that state.", "The rest of the states lies in shells that aren't named, such as most elements' outer s, or in no orbital, as between the atoms. Most metals' empty p shells aren't projected on, so their neighbours' counts and shares take in part of that weight.", "These states are calculated without spin–orbit coupling, which would split In 5p and Te 5p.", "The remaining notes are on the crystal's structure and ground state.", "The gap in r²SCAN+rVV10 is typically 20 to 30% too narrow, by our tests.", "With spin–orbit coupling a gap in r²SCAN+rVV10 is usually too narrow, so it needn't be nearer the real one than the gap without."], "caution": "The crystal's structure or ground state is in some doubt; see the notes after the results.", "structure": {"cell": {"a": 6.845, "b": 4.012, "c": 13.492, "beta": 106.49}, "sites": [["Zn", "2m", 0.1824, 0, 0.7156], ["In", "1a", 0, 0, 0], ["In", "1e", 0.5, 0.5, 0], ["In", "2n", 0.3492, 0.5, 0.3003], ["Te", "2m", 0.2031, 0, 0.3965], ["S", "2m", 0.2736, 0, 0.898], ["S", "2n", 0.2227, 0.5, 0.1046], ["S", "2n", 0.2825, 0.5, 0.6571]], "relaxed_in": "r²SCAN+rVV10", "starting_structure": "a calculated one, made by putting other elements into a structure from the Materials Project or the Crystallography Open Database and relaxing it with the learned potential PET-OMat"}, "values": {"filled_shells": {"Zn 3d": {"electrons_per_atom": 10.0, "centre_eV": -6.49, "lower_mark_eV": -6.7, "upper_mark_eV": -5.8}, "In 5s": {"electrons_per_atom": 1.0, "centre_eV": -6.39, "lower_mark_eV": -12.6, "upper_mark_eV": -3.7}, "In 5p": {"electrons_per_atom": 1.6, "centre_eV": null, "lower_mark_eV": null, "upper_mark_eV": -1.6}, "Te 5s": {"electrons_per_atom": 1.8, "centre_eV": -10.39, "lower_mark_eV": -11.4, "upper_mark_eV": -5.7}, "Te 5p": {"electrons_per_atom": 4.4, "centre_eV": -1.88, "lower_mark_eV": -4.8, "upper_mark_eV": -0.5}, "S 3p": {"electrons_per_atom": 4.8, "centre_eV": -2.88, "lower_mark_eV": -5.8, "upper_mark_eV": -1.1}}, "shares_within_0.3_eV_of_the_valence_band_top_percent": {"Te 5p": 67, "S 3p": 19, "In 5p": 10, "Zn 3d": 1, "the rest": 3}, "shares_within_0.3_eV_of_the_conduction_band_bottom_percent": {"In 5s": 42, "S 3p": 33, "In 5p": 6, "Te 5p": 3, "Te 5s": 1, "the rest": 16}, "shares_of_the_highest_filled_state_percent": {"Te 5p": 69, "S 3p": 18, "In 5p": 9, "Zn 3d": 1, "the rest": 2}, "shares_of_the_lowest_empty_state_percent": {"In 5s": 44, "S 3p": 19, "Te 5p": 7, "In 5p": 2, "Te 5s": 1, "the rest": 26}}, "ground_state": {"method": "r²SCAN+rVV10", "program": "our DFT code", "energy_above_hull_meV_per_atom": 44, "magnetic_order": "none"}, "notes_on_the_results": {"notes": ["Part of In 5p lies far down, among the s bands, which pull its lower mark down to −13.2 eV, and can pull its centre too, which comes out at −5.75 eV, so neither is given as a value.", "The remaining notes are on the crystal's structure and ground state.", "The crystal's relaxation moved far from the starting structure."]}, "run_times": {"this_property": ["Our DFT code, r²SCAN+rVV10 single point with density of states (14 atoms, 72 k-points, 630-point k-mesh for the density of states): 42 s on 16 vCPUs (AMD EPYC)."]}}